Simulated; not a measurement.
{"material": "amorphous Mg₀.₇Er₀.₃O₁.₁₅ on GaN", "family": "amorphous insulators on GaN and silicon carbide", "design": {"channel": "GaN", "host": "Mg", "guest": "Er", "share": 0.3, "nitrogen": 0}, "what": "one cell of amorphous Mg₀.₇Er₀.₃O₁.₁₅", "formula": "Er16Mg38O62", "method": "Quenched from the melt with the learned potential PET-MAD, which also gave the vibrations, and relaxed with its cell in r²SCAN (our DFT code). The gap with vibrations is from one snapshot, so its difference from the gap at rest is noisy. A gap is at Γ. It passes over one filled level for every 20 anions, and up to as many empty ones that are spread over fewer than ten atoms. The optical permittivity is from r²SCAN in VASP.", "check_against_measurements": {"summary": "Barriers for holes were compared with 18 photoemission values from three groups, mostly of simple oxides on GaN. A change of insulator within one group's values was 0.63 eV off, against 1.03 eV for predicting no change, but among the metal oxides alone it was hardly better than predicting no change. Barriers for electrons failed the same check (1.6 eV off, no better than no change), and oxynitrides, the interface's own dipole and the other properties are unchecked.", "properties": {"barrier for holes": {"bar": "missed, with an error in a change of 0.63 eV, where 0.5 was allowed and predicting no change gives 1.03", "least_change_taken_as_resolved": "0.65 eV"}}, "failed": {"barrier for electrons": "an error in a change of 1.63 eV, against a bar of 0.50 and 1.60 for predicting no change"}}, "known_limit": "Against 12 measured cases on GaN and SiC, ten of this method's conduction edges were within about 0.8 eV, as often high as low. MgO's was about 3 eV too low, and that of an oxide of Al and Ti 1.5 eV too high. So a change in the barrier for electrons between insulators was no better than predicting none. Where our DFT code holds a lanthanide's 4f shell in the core, it uses pslibrary's PAW files with an added f projector. That projector was set by agreement with VASP, so a repeat in VASP isn't wholly independent.", "caveats": ["The learned potential treated Er as Y. DFT has Er with its 4f shell in the core, so the edges leave out any 4f levels.", "By our own rule, a cell is partly crystallised if its cations' strongest Bragg peak is over half a perfect crystal's. Glassy ones have 0.15 to 0.4 of it, and some lie between.", "The hybrid's gaps of these glasses can miss those of real films by about 2 eV either way. Silica's is 9.9 eV against a measured 8.9 (Afanas'ev and Stesmans, 2000), and MgO's barriers on GaN are 2.3 eV for holes and 0.1 for electrons, against a measured 1.2 and 2.8 (Supardan and colleagues, 2019)."], "quench_ps": 14.4, "partly_crystallised": false, "density_g_cm3": 5.259, "optical_permittivity_zz": 3.246, "gap_ev": {"r2scan": 3.72, "hse06": 4.661, "dielectric_dependent_pbe0": 5.93, "dielectric_dependent_pbe0_with_vibrations": 5.648}, "cations": {"Er": {"anions_around": 6.562, "median_bond_angstrom": 2.266}, "Mg": {"anions_around": 4.447, "median_bond_angstrom": 2.008}}, "largest_force_left_ev_angstrom": 0.009, "structure_from_learned_potential": {"lattice_angstrom": [[11.38, 0.0, 0.0], [0.0, 11.38, 0.0], [0.0, 0.0, 11.38]], "sites_fractional": [["O", 0.622, 0.0821, 0.5772], ["O", 0.1016, 0.1844, 0.2663], ["O", 0.3126, 0.7941, 0.6199], ["O", 0.3238, 0.138, 0.7448], ["O", 0.3223, 0.0682, 0.4892], ["O", 0.3684, 0.1973, 0.2867], ["Mg", 0.9215, 0.1767, 0.3085], ["Mg", 0.1993, 0.9076, 0.0409], ["Mg", 0.0321, 0.9752, 0.7807], ["Mg", 0.7514, 0.9624, 0.2543], ["O", 0.4072, 0.8447, 0.3998], ["O", 0.5823, 0.4666, 0.1778], ["O", 0.5054, 0.7604, 0.1006], ["O", 0.639, 0.7015, 0.3478], ["Mg", 0.9594, 0.2495, 0.6098], ["O", 0.4732, 0.2604, 0.5876], ["Mg", 0.5691, 0.8281, 0.4395], ["Mg", 0.2293, 0.3146, 0.3184], ["Mg", 0.1147, 0.4522, 0.7948], ["Mg", 0.3977, 0.5349, 0.2065], ["O", 0.8121, 0.9386, 0.6209], ["Mg", 0.4831, 0.0975, 0.6787], ["Mg", 0.6501, 0.7133, 0.1746], ["Er", 0.0807, 0.6374, 0.9463], ["Mg", 0.3536, 0.5432, 0.7768], ["Mg", 0.2389, 0.1791, 0.588], ["Er", 0.9953, 0.9707, 0.5343], ["O", 0.9898, 0.2279, 0.0074], ["O", 0.5892, 0.7457, 0.5958], ["Er", 0.8653, 0.9409, 0.0145], ["Er", 0.3335, 0.3753, 0.9964], ["Mg", 0.8928, 0.2456, 0.8582], ["Mg", 0.394, 0.3955, 0.5203], ["O", 0.9325, 0.7643, 0.9709], ["Mg", 0.8138, 0.6616, 0.8868], ["Mg", 0.7502, 0.784, 0.6627], ["Er", 0.5689, 0.5594, 0.962], ["O", 0.861, 0.1633, 0.4765], ["O", 0.1577, 0.0064, 0.888], ["O", 0.0621, 0.856, 0.6642], ["Mg", 0.1585, 0.7162, 0.6494], ["O", 0.4682, 0.6846, 0.843], ["Er", 0.835, 0.7197, 0.393], ["O", 0.3599, 0.8888, 0.958], ["O", 0.8714, 0.9227, 0.3806], ["Er", 0.6776, 0.2696, 0.5546], ["Mg", 0.6039, 0.1809, 0.9689], ["O", 0.8772, 0.3312, 0.2165], ["O", 0.0778, 0.1146, 0.6396], ["Mg", 0.0892, 0.1191, 0.1002], ["Mg", 0.8373, 0.2234, 0.0894], ["Er", 0.7148, 0.0256, 0.766], ["Er", 0.3572, 0.6574, 0.4669], ["O", 0.1467, 0.4448, 0.964], ["O", 0.7769, 0.8274, 0.1573], ["O", 0.2932, 0.9788, 0.1834], ["O", 0.4958, 0.9483, 0.7653], ["Mg", 0.587, 0.5767, 0.6587], ["O", 0.5831, 0.1927, 0.7956], ["O", 0.2344, 0.3297, 0.4962], ["Mg", 0.2286, 0.0658, 0.3238], ["Mg", 0.1209, 0.4594, 0.4882], ["O", 0.3912, 0.5527, 0.0303], ["O", 0.0008, 0.557, 0.1114], ["O", 0.7422, 0.6095, 0.0513], ["O", 0.8902, 0.0568, 0.8464], ["Mg", 0.505, 0.3079, 0.2247], ["Er", 0.0705, 0.3773, 0.1206], ["Mg", 0.2773, 0.9062, 0.4965], ["O", 0.8407, 0.0833, 0.18], ["O", 0.3189, 0.6713, 0.2728], ["O", 0.9861, 0.7345, 0.2746], ["O", 0.7225, 0.818, 0.833], ["Mg", 0.6694, 0.3561, 0.8211], ["O", 0.1315, 0.9403, 0.3988], ["Er", 0.4918, 0.1155, 0.413], ["O", 0.4794, 0.2333, 0.0696], ["Mg", 0.3186, 0.9787, 0.8217], ["O", 0.6697, 0.0203, 0.9707], ["O", 0.674, 0.4638, 0.5558], ["Mg", 0.3554, 0.7166, 0.9952], ["O", 0.2741, 0.4107, 0.1808], ["O", 0.5022, 0.412, 0.8618], ["O", 0.1723, 0.6224, 0.494], ["Mg", 0.7522, 0.0199, 0.4828], ["O", 0.8424, 0.6709, 0.5728], ["Mg", 0.355, 0.1288, 0.1232], ["O", 0.1943, 0.6106, 0.7817], ["O", 0.0897, 0.4465, 0.317], ["Er", 0.6237, 0.5014, 0.3728], ["O", 0.6984, 0.543, 0.7955], ["Mg", 0.3785, 0.8288, 0.2277], ["O", 0.0259, 0.3108, 0.7629], ["O", 0.951, 0.5624, 0.8136], ["O", 0.1971, 0.7334, 0.0668], ["O", 0.2793, 0.3689, 0.795], ["O", 0.0413, 0.957, 0.1105], ["Mg", 0.4296, 0.2927, 0.7579], ["Er", 0.8537, 0.5004, 0.6628], ["Mg", 0.4611, 0.7913, 0.7016], ["Er", 0.5539, 0.8692, 0.9407], ["O", 0.8065, 0.5451, 0.304], ["Er", 0.1612, 0.2012, 0.8477], ["O", 0.7441, 0.2941, 0.9673], ["O", 0.432, 0.4886, 0.3788], ["Mg", 0.9225, 0.4308, 0.3531], ["O", 0.9593, 0.4072, 0.5243], ["O", 0.4227, 0.5365, 0.6201], ["Mg", 0.8919, 0.6922, 0.1261], ["Mg", 0.7672, 0.4636, 0.1484], ["Er", 0.1371, 0.6261, 0.2471], ["O", 0.6266, 0.9772, 0.3662], ["O", 0.2291, 0.204, 0.0312], ["Mg", 0.0175, 0.9016, 0.2716], ["O", 0.6035, 0.2809, 0.3694], ["O", 0.7977, 0.2964, 0.7089]]}, "structure_after_r2scan": {"lattice_angstrom": [[11.228, -0.064, -0.075], [-0.064, 11.372, 0.245], [-0.075, 0.245, 11.36]], "sites_fractional": [["O", 0.6266, 0.0861, 0.579], ["O", 0.0988, 0.1876, 0.26], ["O", 0.3149, 0.7881, 0.6177], ["O", 0.3208, 0.1344, 0.7492], ["O", 0.3591, 0.0615, 0.5247], ["O", 0.3618, 0.1728, 0.2889], ["Mg", 0.9197, 0.1763, 0.309], ["Mg", 0.1891, 0.9029, 0.0387], ["Mg", 0.0026, 0.9144, 0.822], ["Mg", 0.7545, 0.9587, 0.2631], ["O", 0.407, 0.8432, 0.3917], ["O", 0.5854, 0.4793, 0.1718], ["O", 0.5002, 0.7592, 0.1044], ["O", 0.6504, 0.7042, 0.3438], ["Mg", 0.9603, 0.2538, 0.6112], ["O", 0.4781, 0.2698, 0.5954], ["Mg", 0.572, 0.8252, 0.4313], ["Mg", 0.2349, 0.3074, 0.3174], ["Mg", 0.1174, 0.4427, 0.8057], ["Mg", 0.4044, 0.5423, 0.2044], ["O", 0.8223, 0.9469, 0.6292], ["Mg", 0.4754, 0.0944, 0.6691], ["Mg", 0.6525, 0.7157, 0.1701], ["Er", 0.0748, 0.6325, 0.9379], ["Mg", 0.3583, 0.5396, 0.781], ["Mg", 0.2519, 0.1803, 0.5834], ["Er", 0.0061, 0.9736, 0.5542], ["O", 0.9761, 0.2314, 0.0183], ["O", 0.5908, 0.749, 0.5898], ["Er", 0.8537, 0.968, 0.0265], ["Er", 0.3313, 0.3694, 0.9968], ["Mg", 0.8851, 0.2423, 0.8616], ["Mg", 0.4047, 0.4038, 0.5199], ["O", 0.9399, 0.7898, 0.9487], ["Mg", 0.8073, 0.6706, 0.8785], ["Mg", 0.7517, 0.7896, 0.6551], ["Er", 0.5693, 0.5516, 0.9644], ["O", 0.8562, 0.1785, 0.473], ["O", 0.1458, 0.9924, 0.8845], ["O", 0.0637, 0.8482, 0.6797], ["Mg", 0.1601, 0.7107, 0.6496], ["O", 0.4719, 0.6861, 0.8488], ["Er", 0.8414, 0.7158, 0.3929], ["O", 0.3542, 0.8832, 0.9571], ["O", 0.8794, 0.9241, 0.3897], ["Er", 0.675, 0.2731, 0.5565], ["Mg", 0.5994, 0.1742, 0.9667], ["O", 0.8784, 0.3383, 0.2186], ["O", 0.0872, 0.1297, 0.6232], ["Mg", 0.0853, 0.1203, 0.0974], ["Mg", 0.8212, 0.2375, 0.0972], ["Er", 0.7073, 0.0211, 0.7665], ["Er", 0.3534, 0.6601, 0.4648], ["O", 0.1471, 0.4524, 0.9791], ["O", 0.7802, 0.8352, 0.1565], ["O", 0.2822, 0.9708, 0.1764], ["O", 0.4925, 0.9448, 0.7638], ["Mg", 0.5911, 0.5777, 0.6465], ["O", 0.5799, 0.1876, 0.7951], ["O", 0.2469, 0.3305, 0.4888], ["Mg", 0.2247, 0.0614, 0.3095], ["Mg", 0.1308, 0.457, 0.4849], ["O", 0.3882, 0.5487, 0.0256], ["O", 0.9785, 0.557, 0.1045], ["O", 0.7427, 0.6275, 0.0432], ["O", 0.8838, 0.055, 0.8509], ["Mg", 0.4889, 0.3146, 0.218], ["Er", 0.0592, 0.3724, 0.1228], ["Mg", 0.2924, 0.9099, 0.4987], ["O", 0.8274, 0.0904, 0.1826], ["O", 0.3101, 0.6698, 0.2693], ["O", 0.992, 0.7381, 0.2711], ["O", 0.7132, 0.82, 0.822], ["Mg", 0.6626, 0.356, 0.8163], ["O", 0.1392, 0.9494, 0.4122], ["Er", 0.5014, 0.1155, 0.4114], ["O", 0.479, 0.2281, 0.0697], ["Mg", 0.3101, 0.9675, 0.8144], ["O", 0.6624, 0.0125, 0.9707], ["O", 0.6776, 0.4666, 0.5485], ["Mg", 0.3488, 0.7111, 0.9915], ["O", 0.3182, 0.3891, 0.1899], ["O", 0.4958, 0.4097, 0.8649], ["O", 0.1707, 0.6206, 0.4962], ["Mg", 0.759, 0.0263, 0.488], ["O", 0.8434, 0.6735, 0.5745], ["Mg", 0.3535, 0.1201, 0.1172], ["O", 0.1953, 0.606, 0.7885], ["O", 0.0976, 0.4434, 0.3077], ["Er", 0.6305, 0.4989, 0.3626], ["O", 0.6949, 0.5409, 0.7909], ["Mg", 0.377, 0.826, 0.221], ["O", 0.0222, 0.306, 0.7702], ["O", 0.9437, 0.5647, 0.8156], ["O", 0.1848, 0.7265, 0.0626], ["O", 0.273, 0.3607, 0.8019], ["O", 0.0325, 0.9598, 0.1194], ["Mg", 0.4261, 0.2851, 0.7638], ["Er", 0.8534, 0.5004, 0.6633], ["Mg", 0.4664, 0.7885, 0.6995], ["Er", 0.548, 0.8611, 0.9366], ["O", 0.8177, 0.5467, 0.3117], ["Er", 0.1561, 0.1813, 0.8341], ["O", 0.737, 0.2905, 0.9612], ["O", 0.443, 0.509, 0.3838], ["Mg", 0.9274, 0.4252, 0.3607], ["O", 0.9675, 0.4147, 0.5297], ["O", 0.421, 0.5415, 0.6219], ["Mg", 0.9015, 0.72, 0.112], ["Mg", 0.8044, 0.4937, 0.1469], ["Er", 0.1318, 0.6261, 0.234], ["O", 0.6302, 0.9806, 0.3707], ["O", 0.2249, 0.1973, 0.0212], ["Mg", 0.0235, 0.9034, 0.2852], ["O", 0.5927, 0.2889, 0.3684], ["O", 0.7943, 0.3025, 0.7066]]}, "run_times": ["r²SCAN and HSE06 on the channel's crystal in our DFT code (4 atoms): 11 s on 16 vCPUs (Intel Xeon).", "melt, quench and vibrations of the glass with PET-MAD, 6 runs (116 atoms): 2,116 to 2,532 s each on 4 vCPUs (AMD EPYC).", "r²SCAN relaxation of the glass in our DFT code, 6 runs (116 atoms): 96 to 705 s each on 16 vCPUs (AMD EPYC).", "levels of the glass in our DFT code, once with HSE06 and twice with dielectric-dependent PBE0, 6 runs (116 atoms): 273 to 494 s each on 16 vCPUs (AMD EPYC).", "melt and quench of the insulator on the channel with PET-MAD, 10 runs (306 atoms): 1,320 to 2,183 s each on 16 vCPUs (AMD EPYC).", "r²SCAN relaxation of the stack in our DFT code, 10 runs (396 atoms): 526 to 1,366 s each on 16 vCPUs (AMD EPYC, Intel Xeon)."]}